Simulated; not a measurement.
{"formula": "Sr2ScTaS6", "space_group": "P2_1/c", "property": "Seebeck coefficient against doping and temperature", "of": {"carriers": "holes"}, "method": {"name": "Boltzmann equation at a constant relaxation time, on HSE06's bands with spin–orbit coupling, as our own script fitted them to its levels and r²SCAN's", "program": "The DFT code and BoltzTraP2 26.3.1", "known_error": "In our only tests with gaps over 1 eV in r²SCAN, on three oxides and TiCoSb, whose gaps reach 2.2 eV, it fell short of all 14 measured coefficients, typically by a third. Our checks add no k-points between the lines that a note describes, so a value can occasionally be off by several times what they show, above all where many bands cross near an edge, as in a supercell."}, "notes": ["Each mass is that of one parabolic band with as many holes and the same conductivity or Seebeck coefficient.", "The values without an axis are for grains of all orientations side by side. In so low a symmetry the axes are the conductivity's principal ones, which are found anew at each doping and temperature.", "While one sign of carrier conducts, the coefficient depends on how the relaxation time changes with energy, and not on its length. The second set of values has scattering in proportion to the density of states, which in doped crystals missed measurements by more, nearly always falling short, and sometimes had the wrong sign.", "Doping only moves the Fermi level in the static crystal's bands, which is crude at 10²¹ per cm³. Phonon drag and polarons are left out, and whether the crystal can be so doped or so heated isn't calculated.", "The remaining notes are on the crystal's structure and ground state.", "The gap in r²SCAN is typically 20 to 30% too narrow, by our tests.", "With spin–orbit coupling a gap in r²SCAN is usually too narrow, so it needn't be nearer the real one than the gap without."], "caution": "Some of these results are doubtful; see the notes after them.", "values": {"net_doping_per_cm3": [1e+18, 1e+19, 1e+20, 1e+21], "seebeck_coefficient_microvolt_per_K": {"300 K": [458, 266, 110, 51], "600 K": [581, 385, 207, 98], "900 K": [676, 479, 290, 145]}, "seebeck_coefficient_with_scattering_by_density_of_states_microvolt_per_K": {"300 K": [379, 192, 48, -24], "600 K": [488, 292, 112, -16], "900 K": [567, 369, 178, 20]}, "seebeck_coefficient_by_axis_microvolt_per_K": {"best conducting": {"300 K": [447, 257, 105, 49], "600 K": [573, 377, 207, 96], "900 K": [676, 479, 291, 140]}, "second": {"300 K": [467, 275, 117, 44], "600 K": [588, 391, 203, null], "900 K": [667, 470, 280, 158]}, "third": {"300 K": [463, 270, 107, 61], "600 K": [584, 388, 210, null], "900 K": [685, 488, 299, 137]}}, "conductivity_over_relaxation_time_1e18_per_ohm_m_s": {"300 K": [0.047, 0.46, 3.9, 20], "600 K": [0.034, 0.33, 2.9, 17], "900 K": [0.022, 0.21, 2.0, 14]}, "conductivity_over_relaxation_time_by_axis_1e18_per_ohm_m_s": {"best conducting": {"300 K": [0.056, 0.53, 4.2, 23], "600 K": [0.037, 0.36, 3.2, 19], "900 K": [0.023, 0.23, 2.2, 15]}, "second": {"300 K": [0.045, 0.44, 3.9, 19], "600 K": [0.034, 0.34, 3.0, 16], "900 K": [0.022, 0.22, 2.0, 13]}, "third": {"300 K": [0.041, 0.41, 3.5, 18], "600 K": [0.03, 0.3, 2.6, 16], "900 K": [0.02, 0.2, 1.9, 13]}}, "undoped_seebeck_coefficient_microvolt_per_K": {"900 K": -427}, "undoped_seebeck_coefficient_with_scattering_by_density_of_states_microvolt_per_K": {"900 K": -130}, "undoped_seebeck_coefficient_by_axis_microvolt_per_K": {"best conducting": {"900 K": -529}, "second": {"900 K": -443}, "third": {"900 K": -268}}, "undoped_conductivity_over_relaxation_time_1e18_per_ohm_m_s": {"900 K": 0.00038}, "undoped_conductivity_over_relaxation_time_by_axis_1e18_per_ohm_m_s": {"best conducting": {"900 K": 0.00046}, "second": {"900 K": 0.00035}, "third": {"900 K": 0.00033}}, "undoped_carriers_of_each_sign_per_cm3": {"900 K": 5500000000000000.0}, "fermi_level_below_the_valence_band_top_eV": {"300 K": [-0.07, 0.0, 0.09, 0.26], "600 K": [-0.21, -0.09, 0.04, 0.22], "900 K": [-0.4, -0.22, -0.04, 0.17]}, "conductivity_mass_in_electron_masses": {"300 K": [0.6, 0.61, 0.72, 1.4], "600 K": [0.84, 0.85, 0.96, 1.7], "900 K": [1.3, 1.3, 1.4, 2.1]}, "seebeck_mass_in_electron_masses": {"300 K": [0.76, 0.78, 0.87, 1.7], "600 K": [0.99, 1.0, 1.1, 1.8], "900 K": [1.4, 1.4, 1.5, 1.9]}, "highest_power_factor_over_relaxation_time_1e10_W_per_m_K2_s": {"300 K": 5.2, "600 K": 16, "900 K": 29}, "doping_at_that_power_factor_per_cm3": {"300 K": 1e+21, "600 K": 9e+20, "900 K": 1e+21}, "seebeck_coefficient_at_that_power_factor_microvolt_per_K": {"300 K": 51, "600 K": 102, "900 K": 145}, "with_a_coefficient_of_at_least_100_microvolt_per_K": {"highest_power_factor_over_relaxation_time_1e10_W_per_m_K2_s": {"300 K": 4.8}, "doping_at_that_power_factor_per_cm3": {"300 K": 6e+19}, "seebeck_coefficient_at_that_power_factor_microvolt_per_K": {"300 K": 135}}, "gap_of_these_bands_eV": 1.62}, "structure": {"cell": {"a": 6.684, "b": 7.028, "c": 11.73, "beta": 124.59}, "sites": [["Sr", "4e", 0.2734, 0.0776, 0.75], ["Sc", "2a", 0, 0, 0], ["Ta", "2d", 0.5, 0, 0.5], ["S", "4e", 0.1662, 0.0139, 0.2561], ["S", "4e", 0.2465, 0.6918, 0.0456], ["S", "4e", 0.3574, 0.2049, 0.0457]], "relaxed_in": "r²SCAN", "starting_structure": "a calculated one from the Alexandria database"}, "ground_state": {"method": "r²SCAN", "program": "dft", "energy_above_hull_meV_per_atom": 33, "magnetic_order": "none"}, "notes_on_the_results": {"notes": ["The bands are r²SCAN's, corrected by a fit to HSE06's own levels at 35 k-points. Near the edges the fit misses a point that is left out of it by about 4 meV, on average.", "The bands have a gap of 1.62 eV, against a gap of 1.15 eV in r²SCAN with spin–orbit coupling.", "Within 0.3 eV of their top, the valence bands have maxima at Γ (one valley), at Γ (one valley, 0.02 eV lower) and at Γ (one valley, 0.19 eV lower).", "The sums count the calculated bands' states within 1.2 eV of the band edges, with BoltzTraP2's limit on the Fermi function's argument (fd._FD_XMAX) set to 60. For the second set, our script finds the mean squared velocity at each energy in bins of 0.005 meV, on up to eight randomly shifted k-meshes.", "BoltzTraP2 interpolated the bands from 1,226 k-points that symmetry leaves distinct, and misses further points near the edges by about 1 meV. The crystal's lattice planes lie up to 9.7 Å apart, so each k-point near a band edge was put on a line of 12 across the zone, at right angles to those planes. As a check, the sums were repeated with lines of half as many, and with a Fourier series that is smoother from one line to the next, each time with other random shifts. That changes the given tables of Seebeck coefficients and conductivities by 2% or less, with a coefficient's size taken as at least 86 μV/K and at most 500. Any that it changes by over 5%, or doesn't give, is null, as is an axis's coefficient wherever its conductivity is. So is any mass or power factor that rests on one, or itself changes by over 10%, or whose best doping isn't settled.", "The undoped values hang on the gap, and the coefficient above all on the assumption that electrons and holes have the same relaxation time. At 900 K they hold only for a perfect crystal, since a real one's defects can outnumber so few carriers. At 300 and 600 K so few carriers cross the gap that they aren't given.", "The highest power factor is sought among the dopings of 10¹⁷ to 10²¹ per cm³ that give the coefficient the carriers' own sign, and leave the Fermi level within 0.5 eV of the gap. At 300 and 900 K it is still rising at one of those limits. At 300 K its coefficient is under 100 μV/K in size, so the carriers' own conduction of heat would leave a poor thermoelectric."]}, "run_times": {"this_property": ["r²SCAN+SOC single point with band energies, 8 runs (20 atoms, 24 k-points): from 33 s (bands at 5 k-points) to 1.8 min (bands at 67 k-points) on 16 vCPUs (Intel Xeon), summing to 9.0 min.", "Gaussian-process model of a hybrid's correction to the bands, 3 runs: 3 s each on 4 vCPUs (AMD EPYC), summing to 9 s.", "HSE06+SOC single point with band energies, 2 runs (20 atoms, 8 k-points, light settings): 1.9 min (bands at 18 k-points) and 2.2 min (bands at 12 k-points) on 32 vCPUs (Intel Xeon).", "r²SCAN+SOC single point with band energies, 10 runs (20 atoms, 24 k-points): from 52 s (bands at 86 k-points) to 4.5 min (bands at 85 k-points) on 16 vCPUs (Intel Xeon), summing to 27 min.", "BoltzTraP2, band interpolation and Boltzmann transport, 3 runs (20 atoms, 18 bands): from 22 s (1,085 irreducible k-points) to 25 s (1,226 irreducible k-points) on 4 vCPUs (AMD EPYC), summing to 71 s.", "BoltzTraP2, band interpolation and search for valleys (20 atoms, 18 bands, 379 irreducible k-points): 5 s on 4 vCPUs (AMD EPYC).", "Together these used 12 vCPU-hours."]}}